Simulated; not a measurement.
{"formula": "K6PuO6", "space_group": "R-3", "property": "orbital make-up of the electronic states", "method": {"name": "r²SCAN+U (U = 1 eV on Pu), with Löwdin's projections of the states", "program": "dft", "known_error": "We haven't tested it with a U on an f shell, and without a U another choice of orbitals often changes a share by 10 to 60% of itself, and typically moves a centre by 0.1 eV, or by 0.3 for an early metal's d and 0.7 for a metal's p."}, "notes": ["The DFT code projects the states on free atoms' orbitals, made orthogonal by Löwdin's method, and our own script averages over energy, so counts and shares are approximate.", "A shell's centre is the mean energy of the middle 80% of its filled states, over all its element's atoms, and its marks are the means around their 10% and 90% points. Its count includes its share of the bonds, so a formally empty shell has one too.", "What a shell has below the lowest energy that is counted, as in the 2s bands of N, O and F, is left out, so its count can be short.", "Energies are from the valence-band top, and states are counted down to −12 eV, or −17 for K 3p. A shell may have gaps between its marks, so its centre is a mean and needn't be a level. Weight in a distant band can pull a mark far out, and the centre too.", "The U lowers the filled states of the shell that it acts on and raises the empty ones, so these figures depend on its size.", "In reality the 5f states of Pu are much changed by spin–orbit coupling and by correlation, which are left out, so their figures are only a rough guide.", "The shares of the highest filled and the lowest empty state are means over any states that are degenerate with them. Those within 0.3 eV can differ, since a flatter band nearby can outweigh that state.", "The rest of the states lies in shells that aren't named, such as most elements' outer s, or in no orbital, as between the atoms. Most metals' empty p shells aren't projected on, so their neighbours' counts and shares take in part of that weight.", "The d shell of Pu is wide enough to take in part of the neighbours' states, so its weight in the filled states can be too high.", "The remaining notes are on the crystal's structure and ground state.", "With spin–orbit coupling a gap in r²SCAN+U is usually too narrow, so it needn't be nearer the real one than the gap without.", "r²SCAN+U can choose the wrong magnetic order, or give one to a crystal that really has none."], "caution": "The crystal's structure or ground state is in some doubt; see the notes after the results.", "values": {"filled_shells": {"K 3p": {"electrons_per_atom": 5.9, "centre_eV": -13.52, "lower_mark_eV": -13.9, "upper_mark_eV": -13.2}, "Pu 6d": {"electrons_per_atom": 1.6, "centre_eV": -3.0, "lower_mark_eV": -3.2, "upper_mark_eV": -2.8}, "Pu 5f": {"electrons_per_atom": 4.7, "centre_eV": -1.95, "lower_mark_eV": -2.7, "upper_mark_eV": -0.4}, "O 2p": {"electrons_per_atom": 4.9, "centre_eV": -2.05, "lower_mark_eV": -3.1, "upper_mark_eV": -1.1}}, "shares_within_0.3_eV_of_the_valence_band_top_percent": {"Pu 5f": 50, "O 2p": 45, "the rest": 5}, "shares_within_0.3_eV_of_the_conduction_band_bottom_percent": {"Pu 5f": 72, "O 2p": 21, "the rest": 8}, "shares_of_the_highest_filled_state_percent": {"Pu 5f": 48, "O 2p": 47, "the rest": 5}, "shares_of_the_lowest_empty_state_percent": {"Pu 5f": 78, "O 2p": 16, "the rest": 5}, "other_spins_edge_below_the_valence_band_top_eV": 1.07, "other_spins_edge_above_the_conduction_band_bottom_eV": 0.74, "top_and_bottom_have_opposite_spins": false}, "structure": {"cell": {"a": 10.157, "c": 8.169}, "sites": [["K", "18f", 0.0477, 0.2602, 0.6625], ["Pu", "3a", 0, 0, 0], ["O", "18f", 0.0366, 0.1837, 0.1501]], "relaxed_in": "r²SCAN+U (U = 1 eV on Pu)", "starting_structure": "a guess, made by putting other elements into another crystal's structure, and relaxing or resizing it with learned potentials"}, "ground_state": {"method": "r²SCAN+U", "program": "dft", "energy_above_hull_meV_per_atom": 0, "magnetic_order": "ferromagnetic", "kind_of_order_is_decided_in_this_method": false}, "notes_on_the_results": {"notes": ["The highest energy at which K 3p holds most of the states is −13.13 eV, and the next band begins 9.75 eV above that.", "The remaining notes are on the crystal's structure and ground state.", "The ground state's moments on plutonium are the spins alone, without the orbital moments that spin–orbit coupling brings. The real moments on plutonium, and their order, may be quite different, or they may vanish.", "The magnetic order is undecided, since the lowest states are too close to rank with confidence.", "The electrons with a U may settle in several states, and this is the lowest that a search found in this cell."]}, "run_times": {"this_property": ["r²SCAN+U single point with density of states (13 atoms, 5×5×5 k-mesh, 10×10×10 k-mesh for the density of states, spin-polarised): 95 s on 16 vCPUs (Intel Xeon)."]}}